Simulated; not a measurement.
{"formula": "BiCuW2O8", "space_group": "P-1", "property": "spin–orbit splittings at the band edges", "method": {"name": "r²SCAN with spin–orbit coupling", "program": "dft", "known_error": "In our tests on 11 semiconductors with no atom heavier than tellurium, r²SCAN's split-off energies were typically 5% under the measured ones (in Carrier and Wei, arXiv:cond-mat/0403409), while its gaps are usually too narrow, and its spin splittings have had only one test against measurement (Sakano et al., arXiv:1205.3005)."}, "notes": ["The bands, and so the gap, were made self-consistent with spin–orbit coupling, with no atom moved.", "The crystal has an inversion, which with time reversal keeps every level twofold, so no band's spins are split.", "Coordinates of k are in the reciprocal axes of the conventional cell.", "The remaining notes are on the crystal's structure and ground state.", "A measured crystal that otherwise matches it is reported with a distortion to a lower symmetry, which the calculated one lacks.", "r²SCAN binds monovalent Cu in oxides too weakly against divalent Cu and the metal, by about 0.1 eV for each Cu atom in our test against measurement. So it makes Cu₂O unstable against CuO and Cu, though the real one is stable.", "r²SCAN puts Cu's and Ag's filled d levels too high, so such a compound's gap is typically 0.8 to 1.5 eV too narrow, and can close.", "With spin–orbit coupling a gap in r²SCAN is usually too narrow, so it needn't be nearer the real one than the gap without."], "values": {"r²SCAN_gap_without_the_coupling_eV": 1.35, "r²SCAN_gap_with_the_coupling_eV": 0.93, "valence_top_at": "zone-boundary point k = (0.5, −0.5, 0)", "conduction_bottom_at": "zone-boundary point k = (0.5, −0.5, 0)", "valence_spin_splitting_meV": 0, "valence_spin_splitting_coefficient_α_eV_Å": 0, "conduction_spin_splitting_meV": 0, "conduction_spin_splitting_coefficient_α_eV_Å": 0}, "measured": ["Measured: smallest direct gap 1.95 eV (triclinic, powder, UV-vis absorption).", "Measured: smallest direct gap 1.97 eV (triclinic, powder, steady-state photoluminescence)."], "structure": {"cell": {"a": 5.01, "b": 6.052, "c": 6.159, "alpha": 109.44, "beta": 92.07, "gamma": 112.5}, "sites": [["Bi", "1a", 0, 0, 0], ["Cu", "1f", 0.5, 0, 0.5], ["W", "2i", 0.2445, 0.477, 0.6669], ["O", "2i", 0.0032, 0.2539, 0.7758], ["O", "2i", 0.032, 0.6897, 0.6625], ["O", "2i", 0.4608, 0.2968, 0.5225], ["O", "2i", 0.5035, 0.2745, 0.0752]], "relaxed_in": "r²SCAN", "starting_structure": "a calculated one from the Alexandria database"}, "ground_state": {"method": "r²SCAN", "program": "dft", "energy_above_hull_meV_per_atom": 28, "magnetic_order": "none"}, "notes_on_the_results": {"notes": ["Without the coupling, neither edge is a threefold level that lies clear of the other bands, so no split-off energy is given."]}, "run_times": {"this_property": ["r²SCAN+SOC single point with band energies (12 atoms, 64 k-points, with a search for the band edges over many further k-points): 15 s on 16 vCPUs (AMD EPYC)."]}}